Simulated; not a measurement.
{"material": "Pnma NiGe(101) on Cmcm ScSi(111)", "family": "joints between two conductors", "design": {"substrate": "ScSi", "film": "NiGe", "fit": 1}, "method": "One abrupt interface between two stoichiometric slabs in vacuum, at 0 K, with the film strained to the substrate. Indices are on the axes of each space group's standard setting. Each crystal was relaxed beforehand in r²SCAN+rVV10 in VASP. The learned potential PET-MAD ranked its faces and endings, and with D3 chose the arrangement, and but for magnetic metals and some other magnets set the film's thinning and inner displacements and each slab's far face, which DFT holds as they are. r²SCAN+rVV10 in our DFT code (PAW, 480 eV, dipole correction) relaxed up to 6 Å on each side of the interface, and the same atoms of each slab alone, for up to three pairs of endings. The values are those of the pair with the highest work of separation less the cost of its two cuts, which is the potential's less what the bare slabs gain in DFT.", "check_against_measurements": {"summary": "The works were compared with published values for 30 pairs. The 6 pairs of solid elements, whose values rest on estimated surface energies, were 0.27 J/m² off (root mean square), but the 24 of a metal on a carbide, nitride or boride, mostly measured as liquid drops and then raised by 28% (the median by which the solid metals' calculated surface energies exceed their liquids' measured surface tensions), were 1.3 J/m² too high on average, and their differences hardly beat predicting none (1.15 against 1.26 J/m²). The work functions of 41 faces, nearly all of elements, were 0.31 eV off, and 0.11 eV too low on average. Works between other compounds, and the distance, are unchecked. About a fifth of the library was added after this comparison: most of its magnets, ordered alloys and semimetals, every crystal of over 24 atoms, and those with Pr, Nd or a noble gas.", "properties": {"work of separation": {"bar": "missed, with an error in a change of 1.18 J/m², against a bar of 0.45 and 1.44 for predicting no change", "least_change_taken_as_resolved": "1.45 J/m²"}, "contact potential": {"bar": "missed, with an error in a change of 0.41 eV, against a bar of 0.30 and 0.82 for predicting no change", "least_change_taken_as_resolved": "0.45 eV"}}}, "warnings": ["Nothing tests how far the two crystals would react in time, or whether this interface could be grown. Other faces, endings or oxygen contents can give very different values."], "substrate": {"formula": "ScSi", "space_group": "Cmcm", "lattice_lengths_A": [3.986, 9.885, 3.663], "face": "(111)", "cells_in_the_ending": 1, "outer_planes_before_relaxing": "ScSi, ScSi at 0.8 Å, ScSi at 2.7 Å", "on_the_relaxed_bare_face": "each element's outermost atom lies at a depth of 0.0 Å for Si and 0.3 Å for Sc", "bare_work_function_eV": 4.13}, "film": {"formula": "NiGe", "space_group": "Pnma", "lattice_lengths_A": [5.315, 3.426, 5.777], "face": "(101)", "cells_in_the_ending": 1, "outer_planes_before_relaxing": "Ni₂Ge, Ge at 0.8 Å, Ge at 1.6 Å, Ni₂Ge at 2.4 Å", "on_the_relaxed_bare_face": "each element's outermost atom lies at a depth of 0.0 Å for Ge and 0.1 Å for Ni", "note": "The lattice lengths are the unstrained crystal's, and the bare levels the strained film's.", "bare_work_function_eV": 4.69}, "fit": "3 cells of NiGe(101) on 3 of ScSi(111), with [11-1] along [3-1-2], in 83.2 Å² and 132 atoms; the film is strained by +3.0% and +0.2% in the plane and −1.2% along its normal", "values": {"work_of_separation_J_per_m2": 2.84, "shortest_distance_across_A": 2.19, "contact_potential_eV": 0.56}, "standard_errors": {}, "definitions": {"work_of_separation_J_per_m2": "The energy to part the interface into two relaxed slabs, with the film still strained.", "shortest_distance_across_A": "The shortest distance between an atom of the substrate and one of the film.", "contact_potential_eV": "The film's work function less the substrate's, on the bare faces that join."}, "search": ["the learned potential PET-MAD, with D3's dispersion, relaxed 32 placings of 2 pairs of endings, and has a work of separation of 3.00 J/m² for this one", "ScSi ends, before relaxing and in one cell of its face, in ScSi, ScSi at 0.8 Å, ScSi at 2.7 Å", "NiGe ends, before relaxing and in one cell of its face, in Ni₂Ge, Ge at 0.8 Å, Ge at 1.6 Å, Ni₂Ge at 2.4 Å"], "other_endings": ["in the same DFT with NiGe ending in Ge, Ni₂Ge at 0.8 Å, Ni₂Ge at 2.3 Å, which ranks 0.33 J/m² behind: contact potential +0.86 eV and work of separation 2.41 J/m², with a bare work function of 4.99 eV for NiGe and Ni–Si nearest across (its joined cell's furthest atom, of Ni, moved 1.40 Å; less sure, for a rearranged joined cell)"], "bonding": "shortest distance across 2.19 Å (Ni–Si, the film's atom first); contacts within 1.17 times their covalent radii and 0.7 Å of both atoms' shortest: Ni–Si 8.4 per nm² at 2.19–2.67 Å, Ge–Si 2.4 per nm² at 2.48–2.56 Å, Ni–Sc 8.4 per nm² at 2.56–2.96 Å, Ge–Sc 10.8 per nm² at 2.66–3.35 Å", "structure": {"cell_A": [[6.82, 5.204, 0.0], [-9.168, 5.204, 0.0], [0.0, 0.0, 36.0]], "symbols": "Si Sc Sc Si Si Sc Sc Si Si Sc Sc Si Si Sc Sc Si Si Sc Sc Si Si Sc Sc Si Si Sc Sc Si Si Sc Sc Si Si Sc Sc Si Si Sc Sc Si Si Sc Sc Si Si Sc Sc Si Si Sc Sc Si Si Sc Sc Si Si Sc Sc Si Ni Ni Ge Ge Ge Ge Ni Ni Ni Ni Ge Ge Ge Ge Ni Ni Ni Ni Ge Ge Ge Ge Ni Ni Ni Ni Ge Ge Ge Ge Ni Ni Ni Ni Ge Ge Ge Ge Ni Ni Ni Ni Ge Ge Ge Ge Ni Ni Ni Ni Ge Ge Ge Ge Ni Ni Ni Ni Ge Ge Ge Ge Ni Ni Ni Ni Ge Ge Ge Ge Ni Ni", "substrate_atoms": 60, "positions_from_the_learned_potential_A": [[0.57, 5.7, 6.53], [-4.94, 2.99, 6.83], [-7.48, 5.09, 7.34], [-0.78, 7.5, 7.36], [0.6, 8.35, 9.2], [0.44, 5.6, 9.33], [-2.15, 7.62, 9.9], [-7.67, 4.87, 10.06], [-0.86, 5.71, 11.76], [0.42, 8.16, 11.92], [-2.13, 10.18, 12.49], [-2.34, 7.42, 12.65], [-0.88, 8.26, 14.39], [-1.05, 5.5, 14.49], [1.66, 7.54, 15.16], [-2.34, 9.96, 15.23], [-2.37, 5.69, 16.88], [-1.09, 8.13, 17.24], [-5.14, 4.95, 17.44], [1.49, 7.4, 18.07], [-4.76, 5.7, 6.53], [-3.45, 8.2, 6.83], [3.17, 5.09, 7.34], [-6.11, 7.5, 7.36], [-4.73, 8.35, 9.2], [-4.89, 5.6, 9.33], [1.69, 2.42, 9.9], [2.99, 4.87, 10.06], [-6.19, 5.71, 11.76], [-4.91, 8.16, 11.92], [1.7, 4.97, 12.49], [1.5, 2.22, 12.65], [2.96, 3.06, 14.36], [-6.4, 5.49, 14.5], [-3.67, 7.53, 15.0], [1.52, 4.79, 15.2], [-7.72, 5.65, 16.97], [2.79, 2.87, 17.14], [5.47, 5.05, 17.64], [-3.76, 7.46, 17.63], [5.9, 5.7, 6.53], [0.39, 2.99, 6.83], [-2.16, 5.09, 7.34], [-2.28, 2.29, 7.36], [-0.89, 3.15, 9.2], [5.77, 5.6, 9.33], [-3.64, 2.42, 9.9], [-2.34, 4.87, 10.06], [4.47, 5.71, 11.76], [-1.07, 2.95, 11.92], [-3.62, 4.97, 12.49], [-3.83, 2.22, 12.65], [-2.37, 3.05, 14.36], [4.26, 5.51, 14.53], [0.19, 2.32, 15.02], [-3.8, 4.77, 15.17], [2.9, 5.66, 16.98], [-2.6, 2.94, 17.2], [0.19, 4.88, 17.53], [0.01, 2.21, 17.61], [-4.25, 3.75, 29.34], [-0.83, 6.35, 29.3], [-3.15, 5.82, 29.47], [1.48, 6.89, 28.87], [-5.89, 4.42, 27.9], [-4.35, 7.2, 27.23], [-3.6, 4.93, 27.12], [-0.17, 7.55, 27.1], [-2.53, 6.86, 25.65], [-5.92, 4.29, 25.58], [1.63, 7.19, 25.57], [-3.66, 4.76, 24.83], [-4.18, 7.53, 24.04], [0.4, 8.58, 23.36], [1.16, 6.27, 23.35], [-5.31, 5.43, 23.23], [-4.64, 2.96, 21.81], [-4.23, 7.34, 21.73], [-3.51, 5.01, 21.69], [1.13, 6.09, 21.07], [-6.34, 3.71, 20.02], [-4.76, 6.41, 19.64], [-4.03, 3.98, 19.55], [-0.37, 6.69, 19.44], [-1.19, 2.02, 29.34], [2.22, 4.62, 29.3], [-0.09, 4.09, 29.47], [4.54, 5.16, 28.87], [-2.83, 2.68, 27.9], [-1.29, 5.46, 27.23], [-0.55, 3.2, 27.12], [2.89, 5.82, 27.1], [0.52, 5.12, 25.65], [-2.86, 2.56, 25.58], [4.69, 5.45, 25.57], [-0.6, 3.03, 24.83], [-1.12, 5.8, 24.04], [3.47, 6.85, 23.36], [4.18, 4.54, 23.27], [-2.23, 3.7, 23.26], [-1.54, 1.28, 21.83], [-1.19, 5.62, 21.72], [-0.43, 3.34, 21.7], [4.09, 4.44, 20.92], [-3.18, 1.87, 20.12], [-1.78, 4.73, 19.47], [-0.96, 2.41, 19.56], [2.4, 5.21, 19.25], [-7.3, 5.49, 29.34], [-3.89, 8.09, 29.3], [2.96, 2.35, 29.47], [-1.57, 8.63, 28.87], [0.22, 0.95, 27.9], [1.76, 3.73, 27.23], [-6.66, 6.66, 27.12], [-3.23, 9.29, 27.1], [3.58, 3.39, 25.65], [0.19, 0.82, 25.58], [-1.42, 8.92, 25.57], [-6.71, 6.5, 24.83], [1.94, 4.05, 24.06], [6.52, 5.08, 23.34], [-1.91, 7.99, 23.29], [0.8, 1.95, 23.26], [-7.66, 4.75, 21.77], [1.91, 3.9, 21.76], [-6.58, 6.8, 21.65], [-1.88, 7.8, 20.95], [-0.16, 0.17, 20.18], [1.4, 3.06, 19.57], [-7.11, 5.94, 19.33], [-3.58, 8.52, 19.57]], "relaxed_positions_A": [[0.57, 5.7, 6.53], [-4.94, 2.99, 6.83], [-7.48, 5.09, 7.34], [-0.78, 7.5, 7.36], [0.6, 8.35, 9.2], [0.44, 5.6, 9.33], [-2.15, 7.62, 9.9], [-7.67, 4.87, 10.06], [-0.86, 5.71, 11.76], [0.42, 8.16, 11.92], [-2.13, 10.18, 12.49], [-2.34, 7.42, 12.65], [-0.87, 8.27, 14.39], [-1.06, 5.52, 14.5], [1.68, 7.57, 15.19], [-2.33, 9.99, 15.26], [-2.36, 5.7, 16.91], [-1.09, 8.15, 17.25], [-5.12, 4.96, 17.49], [1.5, 7.42, 18.11], [-4.76, 5.7, 6.53], [-3.45, 8.2, 6.83], [3.17, 5.09, 7.34], [-6.11, 7.5, 7.36], [-4.73, 8.35, 9.2], [-4.89, 5.6, 9.33], [1.69, 2.42, 9.9], [2.99, 4.87, 10.06], [-6.19, 5.71, 11.76], [-4.91, 8.16, 11.92], [1.7, 4.97, 12.49], [1.5, 2.22, 12.65], [2.97, 3.08, 14.36], [-6.41, 5.52, 14.51], [-3.65, 7.57, 15.02], [1.53, 4.82, 15.23], [-7.69, 5.68, 16.98], [2.81, 2.92, 17.15], [5.49, 5.06, 17.66], [-3.76, 7.47, 17.65], [5.9, 5.7, 6.53], [0.39, 2.99, 6.83], [-2.16, 5.09, 7.34], [-2.28, 2.29, 7.36], [-0.89, 3.15, 9.2], [5.77, 5.6, 9.33], [-3.64, 2.42, 9.9], [-2.34, 4.87, 10.06], [4.47, 5.71, 11.76], [-1.07, 2.95, 11.92], [-3.62, 4.97, 12.49], [-3.83, 2.22, 12.65], [-2.36, 3.06, 14.37], [4.25, 5.53, 14.54], [0.21, 2.36, 15.06], [-3.8, 4.79, 15.19], [2.91, 5.69, 16.99], [-2.59, 2.97, 17.23], [0.2, 4.92, 17.57], [0.02, 2.23, 17.64], [-4.28, 3.71, 29.39], [-0.87, 6.31, 29.35], [-3.18, 5.78, 29.52], [1.45, 6.85, 28.91], [-5.92, 4.38, 27.95], [-4.39, 7.16, 27.27], [-3.64, 4.89, 27.17], [-0.21, 7.51, 27.14], [-2.57, 6.81, 25.69], [-5.96, 4.25, 25.63], [1.6, 7.14, 25.62], [-3.69, 4.72, 24.88], [-4.22, 7.49, 24.1], [0.36, 8.54, 23.41], [1.13, 6.22, 23.38], [-5.34, 5.39, 23.27], [-4.65, 2.99, 21.87], [-4.26, 7.35, 21.79], [-3.5, 5.04, 21.73], [1.15, 6.1, 21.1], [-6.35, 3.72, 20.11], [-4.77, 6.45, 19.67], [-4.03, 4.01, 19.61], [-0.37, 6.73, 19.51], [-1.22, 1.98, 29.39], [2.19, 4.58, 29.35], [-0.13, 4.05, 29.52], [4.51, 5.12, 28.91], [-2.87, 2.64, 27.95], [-1.33, 5.42, 27.27], [-0.58, 3.15, 27.17], [2.85, 5.78, 27.14], [0.49, 5.08, 25.69], [-2.9, 2.51, 25.63], [4.65, 5.41, 25.62], [-0.63, 2.99, 24.88], [-1.16, 5.75, 24.1], [3.44, 6.81, 23.41], [4.15, 4.5, 23.3], [-2.26, 3.66, 23.29], [-1.53, 1.29, 21.89], [-1.2, 5.63, 21.79], [-0.42, 3.35, 21.73], [4.08, 4.48, 20.94], [-3.17, 1.89, 20.16], [-1.76, 4.76, 19.5], [-0.94, 2.42, 19.6], [2.41, 5.26, 19.26], [-7.34, 5.45, 29.39], [-3.92, 8.05, 29.35], [2.93, 2.31, 29.52], [-1.61, 8.59, 28.91], [0.19, 0.91, 27.95], [1.73, 3.69, 27.27], [-6.69, 6.62, 27.17], [-3.26, 9.25, 27.14], [3.54, 3.35, 25.69], [0.16, 0.78, 25.63], [-1.46, 8.88, 25.62], [-6.75, 6.46, 24.88], [1.9, 3.99, 24.13], [6.48, 5.04, 23.41], [-1.95, 7.95, 23.32], [0.77, 1.9, 23.3], [-7.68, 4.79, 21.83], [1.9, 3.91, 21.83], [-6.6, 6.83, 21.7], [-1.89, 7.82, 20.99], [-0.18, 0.18, 20.22], [1.42, 3.1, 19.59], [-7.13, 5.95, 19.34], [-3.59, 8.53, 19.61]], "largest_force_eV_per_A": 0.016}, "run_times": ["structure search with the learned potential PET-MAD and D3 (132 atoms): 248 s on 16 vCPUs (AMD EPYC).", "r²SCAN+rVV10 relaxation of a slab in our DFT code, 5 runs (60 to 132 atoms): 49 to 310 s each on 16 vCPUs (AMD EPYC).", "r²SCAN+rVV10 single point of a slab in our DFT code, 5 runs (60 to 132 atoms): 48 to 344 s each on 16 vCPUs (AMD EPYC)."]}